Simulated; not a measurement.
{"formula": "Ba2ScPuO6", "space_group": "Fm-3m", "property": "magnetic ground state among collinear orders", "method": {"name": "r²SCAN", "program": "dft", "known_error": "On compounds of Ce, Yb and the actinides in our tests, it told rightly whether a magnet has a net moment or is an antiferromagnet in 29 of 41, and gave moments to 30 of 43 that have no magnetic order."}, "notes": ["The moments are spins alone, and a site's is that within a sphere whose radius is about 0.4 of its atom's shortest bond.", "The values with spin–orbit coupling rest on a further run, with no atom moved and the spins started along c. All the others leave it out. A small change in an actinide's spin doesn't show that the coupling matters little.", "A partly filled 5f shell has several states in r²SCAN, and a calculation can end in one that is up to 0.1 eV per atom above the lowest, with another gap and another ranking of the magnetic orders.", "The moments on plutonium are the spins alone, without the orbital moment, which opposes the spin and is usually as large or larger. The real moments on plutonium, and their order, may be quite different, or they may vanish.", "r²SCAN puts the filled 5f levels of plutonium too high and the empty ones too low, so the real gap may be much wider than r²SCAN's, as it was by 1.5 to 2 eV in our tests of three dioxides."], "caution": "Some of these results are doubtful; see the notes after them.", "structure": {"cell": {"a": 8.469}, "sites": [["Ba", "8c", 0.25, 0.25, 0.25], ["Sc", "4a", 0, 0, 0], ["Pu", "4b", 0.5, 0.5, 0.5], ["O", "24e", 0.2487, 0, 0]], "relaxed_in": "r²SCAN", "starting_structure": "a calculated one from the Alexandria database"}, "values": {"magnetic_order": "ferromagnetic", "kind_of_order_is_decided_in_this_method": false, "net_moment_μB_per_formula_unit": 3.0, "magnetisation_T": 0.23, "site_moments_μB": {"Pu": 2.77, "O": -0.04}, "with_spin_orbit": {"sizes_of_spin_moments_μB": {"Pu": 2.61}, "net_spin_moment_μB_per_formula_unit": 2.86}, "without_it_on_the_same_k_points": {"sizes_of_spin_moments_μB": {"Pu": 2.77}, "net_spin_moment_μB_per_formula_unit": 3.0}, "list_of_orders_from_another_structure_or_filling": [{"order": "spins opposed in 2/3 of the Pu–Pu pairs at 5.99 Å", "energy_meV_per_magnetic_atom": -31}, {"order": "spins opposed in half of the Pu–Pu pairs at 5.99 Å", "energy_meV_per_magnetic_atom": -1.1}, {"order": "parallel spins", "energy_meV_per_magnetic_atom": 0}]}, "ground_state": {"method": "r²SCAN", "program": "dft", "energy_above_hull_meV_per_atom": 0}, "notes_on_the_results": {"notes": ["By their coarse meshes of k-points, the list's energies can be several meV off.", "The runs in the list of orders had another structure, spin state or filling of the orbitals than the ground state, so their energies don't measure the coupling of its spins.", "The magnetic order is undecided, since the lowest states are too close to rank with confidence. One of them has opposed spins and no net moment, and the values are for another.", "This is the lowest state found from 11 collinear starts. The list's distances and energies, per Pu, are from rougher runs with fewer k-points, on one structure close to the final one. With the two compared states relaxed and with the full k-points, the best other state lies 1.0 meV per Pu higher.", "Parallel spins gain 326 meV per Pu on leaving the crystal's symmetry, under which the electrons share a degenerate level's orbitals equally. That comes from filling some of those orbitals rather than others, together with the distortion, and mostly from the filling if the atoms hardly move.", "Spin–orbit coupling, which the search of orders leaves out, splits an f shell's levels by itself, so the real crystal may gain nothing by distorting."]}}